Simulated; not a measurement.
{"formula": "C16H15NOS", "space_group": "P1", "property": "electric field gradients and quadrupole couplings", "method": {"name": "r²SCAN+rVV10", "program": "dft", "known_error": "In our tests on 74 crystals, 83 quadrupole couplings of various elements lay typically 10% from the measured ones, and within 25% four times in five, though small ones can be far off."}, "notes": ["The gradients are for atoms at rest. Vzz is the tensor's principal value of largest size. A coupling is the size of eQVzz/h, for the isotope's tabulated quadrupole moment Q (Stone, IAEA, INDC(NDS)-0833, 2021). A site's number counts its element's sites in the structure's order.", "Our tests had no ²H, and no ¹⁴N in a molecule. Where water or a CH₃, NH₃ or NH₄ group turns, a measured coupling is an average, and can be far smaller.", "The remaining notes are on the crystal's structure and ground state.", "In a crystal of molecules, the gap in r²SCAN+rVV10 was typically 35 to 45% narrower than by G₀W₀ in our tests."], "caution": "Some of these results are doubtful; see the notes after them.", "values": {"sites": {"C1": {"Vzz_1e21_V_per_m2": -2.59, "asymmetry": 0.25}, "C2": {"Vzz_1e21_V_per_m2": 2.76, "asymmetry": 0.11}, "C3": {"Vzz_1e21_V_per_m2": 2.2, "asymmetry": 0.33}, "C4": {"Vzz_1e21_V_per_m2": 1.6, "asymmetry": 0.19}, "C5": {"Vzz_1e21_V_per_m2": 2.93, "asymmetry": 0.1}, "C6": {"Vzz_1e21_V_per_m2": 2.62, "asymmetry": 0.24}, "C7": {"Vzz_1e21_V_per_m2": 2.37, "asymmetry": 0.49}, "C8": {"Vzz_1e21_V_per_m2": 3.53, "asymmetry": 0.33}, "C9": {"Vzz_1e21_V_per_m2": -1.98, "asymmetry": 0.21}, "C10": {"Vzz_1e21_V_per_m2": -0.9, "asymmetry": 0.78}, "C11": {"Vzz_1e21_V_per_m2": 4.88, "asymmetry": 0.23}, "C12": {"Vzz_1e21_V_per_m2": 2.35, "asymmetry": 0.53}, "C13": {"Vzz_1e21_V_per_m2": 0.44, "asymmetry": 0.96}, "C14": {"Vzz_1e21_V_per_m2": -0.76, "asymmetry": 0.78}, "C15": {"Vzz_1e21_V_per_m2": 2.78, "asymmetry": 0.33}, "C16": {"Vzz_1e21_V_per_m2": -2.49, "asymmetry": 0.09}, "H1": {"Vzz_1e21_V_per_m2": 2.74, "asymmetry": 0.04, "isotope": "2H", "quadrupole_coupling_size_MHz": 0.189, "highest_NQR_line_MHz": 0.144}, "H2": {"Vzz_1e21_V_per_m2": 2.91, "asymmetry": 0.06, "isotope": "2H", "quadrupole_coupling_size_MHz": 0.201, "highest_NQR_line_MHz": 0.154}, "H3": {"Vzz_1e21_V_per_m2": 2.7, "asymmetry": 0.06, "isotope": "2H", "quadrupole_coupling_size_MHz": 0.187, "highest_NQR_line_MHz": 0.143}, "H4": {"Vzz_1e21_V_per_m2": 2.81, "asymmetry": 0.05, "isotope": "2H", "quadrupole_coupling_size_MHz": 0.194, "highest_NQR_line_MHz": 0.148}, "H5": {"Vzz_1e21_V_per_m2": 2.89, "asymmetry": 0.08, "isotope": "2H", "quadrupole_coupling_size_MHz": 0.2, "highest_NQR_line_MHz": 0.154}, "H6": {"Vzz_1e21_V_per_m2": 2.75, "asymmetry": 0.02, "isotope": "2H", "quadrupole_coupling_size_MHz": 0.19, "highest_NQR_line_MHz": 0.143}, "H7": {"Vzz_1e21_V_per_m2": 2.73, "asymmetry": 0.03, "isotope": "2H", "quadrupole_coupling_size_MHz": 0.189, "highest_NQR_line_MHz": 0.143}, "H8": {"Vzz_1e21_V_per_m2": 2.71, "asymmetry": 0.05, "isotope": "2H", "quadrupole_coupling_size_MHz": 0.187, "highest_NQR_line_MHz": 0.143}, "H9": {"Vzz_1e21_V_per_m2": 2.72, "asymmetry": 0.04, "isotope": "2H", "quadrupole_coupling_size_MHz": 0.188, "highest_NQR_line_MHz": 0.143}, "H10": {"Vzz_1e21_V_per_m2": 2.78, "asymmetry": 0.0, "isotope": "2H", "quadrupole_coupling_size_MHz": 0.192, "highest_NQR_line_MHz": 0.144}, "H11": {"Vzz_1e21_V_per_m2": 2.68, "asymmetry": 0.07, "isotope": "2H", "quadrupole_coupling_size_MHz": 0.185, "highest_NQR_line_MHz": 0.142}, "H12": {"Vzz_1e21_V_per_m2": 2.72, "asymmetry": 0.02, "isotope": "2H", "quadrupole_coupling_size_MHz": 0.188, "highest_NQR_line_MHz": 0.142}, "H13": {"Vzz_1e21_V_per_m2": 2.75, "asymmetry": 0.0, "isotope": "2H", "quadrupole_coupling_size_MHz": 0.19, "highest_NQR_line_MHz": 0.143}, "H14": {"Vzz_1e21_V_per_m2": 2.93, "asymmetry": 0.07, "isotope": "2H", "quadrupole_coupling_size_MHz": 0.203, "highest_NQR_line_MHz": 0.155}, "H15": {"Vzz_1e21_V_per_m2": 2.98, "asymmetry": 0.06, "isotope": "2H", "quadrupole_coupling_size_MHz": 0.206, "highest_NQR_line_MHz": 0.158}, "O": {"Vzz_1e21_V_per_m2": -16.9, "asymmetry": 0.16, "isotope": "17O", "quadrupole_coupling_size_MHz": 10.4, "highest_NQR_line_MHz": 3.12}, "N": {"Vzz_1e21_V_per_m2": -11.3, "asymmetry": 0.01, "Vzz_axis": "at 69° to its shortest bond (to C)", "isotope": "14N", "quadrupole_coupling_size_MHz": 5.59, "highest_NQR_line_MHz": 4.21}, "S": {"Vzz_1e21_V_per_m2": 16.5, "asymmetry": 0.62, "isotope": "33S", "quadrupole_coupling_size_MHz": 27.8, "highest_NQR_line_MHz": 14.8}}}, "structure": {"cell": {"a": 6.088, "b": 6.659, "c": 8.44, "alpha": 103, "beta": 94.94, "gamma": 109.94}, "sites": [["C", "1a", 0, 0, 0], ["C", "1a", 0.0222, 0.5587, 0.3701], ["C", "1a", 0.1121, 0.7506, 0.1091], ["C", "1a", 0.1406, 0.8754, 0.9877], ["C", "1a", 0.1866, 0.5207, 0.2728], ["C", "1a", 0.2305, 0.6132, 0.1421], ["C", "1a", 0.283, 0.2179, 0.6227], ["C", "1a", 0.2935, 0.859, 0.869], ["C", "1a", 0.3895, -0.0017, 0.7779], ["C", "1a", 0.454, 0.1849, 0.5026], ["C", "1a", 0.5509, 0.9526, 0.6663], ["C", "1a", 0.6041, 0.3829, 0.8556], ["C", "1a", 0.6578, 0.147, 0.5963], ["C", "1a", 0.7853, 0.3547, 0.7424], ["C", "1a", 0.8983, 0.6898, 0.3387], ["C", "1a", 0.9469, 0.7862, 0.2088], ["H", "1a", 0.1067, 0.0885, 0.578], ["H", "1a", 0.2801, 0.4168, 0.2998], ["H", "1a", 0.2679, 0.3795, 0.6355], ["H", "1a", 0.3445, 0.7152, 0.8508], ["H", "1a", 0.357, 0.5808, 0.0673], ["H", "1a", 0.3618, 0.0447, 0.3945], ["H", "1a", 0.5311, 0.3327, 0.4595], ["H", "1a", 0.5882, 0.5435, 0.8649], ["H", "1a", 0.6595, 0.3755, 0.9801], ["H", "1a", 0.7781, 0.1133, 0.5149], ["H", "1a", 0.7726, 0.7197, 0.4158], ["H", "1a", 0.851, 0.4995, 0.6945], ["H", "1a", 0.9392, 0.3423, 0.8103], ["H", "1a", 0.9916, 0.4844, 0.4718], ["H", "1a", 0.9894, 0.1082, 0.9244], ["O", "1a", 0.5947, 0.7826, 0.6358], ["N", "1a", 0.3653, 0.2082, 0.7899], ["S", "1a", 0.8294, 0.9678, 0.1502]], "relaxed_in": "r²SCAN+rVV10", "starting_structure": "a measured one from the Crystallography Open Database"}, "ground_state": {"method": "r²SCAN+rVV10", "program": "dft", "energy_above_hull_meV_per_atom": 196, "magnetic_order": "none"}, "notes_on_the_results": {"notes": ["By Löwdin's projections, N's p orbital along the axis of Vzz holds 1.69 electrons, and the two across it 1.12 each on average. These counts move charge from anions to cations, so they compare only between sites with like neighbours, and to about 0.03 electron. In our tests such counts followed large changes of a gradient, but not always those of about 10%.", "Where the asymmetry is near 1, Vzz's sign and axis say little."]}, "run_times": {"this_property": ["r²SCAN+rVV10 single point with electric field gradients (34 atoms, 140 k-points): 21 s on 16 vCPUs (AMD EPYC).", "r²SCAN+rVV10 single point (34 atoms, 140 k-points): 19 s on 16 vCPUs (AMD EPYC).", "Together these used 11 vCPU-minutes."]}}